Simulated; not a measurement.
{"formula": "Pd5Ga2Al", "space_group": "Pbam", "property": "relaxed structure and formation energy", "method": {"name": "r²SCAN", "program": "dft", "known_error": "On alloys and other crystals with few anions or none in our tests, it missed measured formation enthalpies by 0.05 eV per atom and volumes by 1.5% on average. Its competing phases and elements may have used any of our builds. Put on one zero, their energies agreed within 0.13 meV per atom in nine of ten, but about one magnetic run in fifty ended in another state."}, "notes": ["A learned potential took the relaxation's first steps, and DFT finished it. No distortion of lower symmetry was looked for, except any that an order of spins or orbitals brings, so the crystal may be unstable against one.", "The hull is built from a list of measured and predicted phases of these elements, in the same method. Most of those were relaxed by a learned potential and then loosely by DFT, which in a few left the potential's cell as it was.", "In our tests the cohesive energies of 22 transition metals missed by 0.4 eV per atom on average, and a compound carries its elements' errors in proportion.", "The states at the Fermi level are averaged over about 0.1 eV.", "A label such as Pd1 counts that element's sites, in the structure's order.", "The formation energy is relative to fcc Pd (ferromagnetic in r²SCAN, unlike the real metal; the moments lower that metal by about 10 meV per Pd atom), α-Ga and fcc Al.", "Our list of phases has no other structure of this formula, so none was compared."], "values": {"formation_energy_eV_per_atom": -0.703, "energy_above_hull_meV_per_atom": 13, "cohesive_energy_eV_per_atom": 4.42, "band_gap_eV": 0.0, "states_at_fermi_level_per_eV_per_atom": 0.36, "unenhanced_sommerfeld_coefficient_mJ_per_K2_per_mol_of_atoms": 0.85, "density_g_per_cm3": 10.04, "volume_Å3_per_atom": 14.45, "magnetic_order": "none", "dimensions_of_bonding": 3, "is_polar": false, "nearest_neighbours_Å": {"Pd–Al": 2.5, "Pd–Ga": 2.59}, "neighbours": {"Pd1": "4 Ga at 2.67 Å, 2 Al at 2.71 Å and 6 Pd (4 at 2.86 and 2 at 2.89 Å)", "Pd2": "1 Al at 2.50 Å, 4 Ga (2 at 2.59 and 2 at 2.79 Å) and 7 Pd at 2.74 to 2.91 Å", "Pd3": "2 Al at 2.52 Å, 4 Ga at 2.59 to 2.88 Å and 7 Pd at 2.86 to 3.00 Å", "Ga": "10 Pd at 2.59 to 2.88 Å", "Al": "8 Pd (2 at 2.50, 4 at 2.52 and 2 at 2.71 Å) [cube]"}, "shortest_distances_of_other_pairs_Å": {"Ga–Al": 3.12, "Ga–Ga": 3.48}, "lowest_mixture_of_other_formulas": [{"formula": "Pd2Al", "space_group": "Pnma", "share_of_atoms": 0.375, "formation_energy_eV_per_atom": -0.828, "structure_is_from": "the Materials Project"}, {"formula": "Pd2Ga", "space_group": "Pnma", "share_of_atoms": 0.375, "formation_energy_eV_per_atom": -0.645, "structure_is_from": "the Materials Project"}, {"formula": "PdGa", "space_group": "P2_13", "share_of_atoms": 0.25, "formation_energy_eV_per_atom": -0.656, "structure_is_from": "the Materials Project"}], "energy_above_that_mixture_meV_per_atom": 13}, "structure": {"cell": {"a": 5.414, "b": 10.561, "c": 4.043}, "sites": [["Pd", "2a", 0, 0, 0], ["Pd", "4g", 0.0965, 0.2687, 0], ["Pd", "4h", 0.187, 0.6047, 0.5], ["Ga", "4h", 0.1602, 0.857, 0.5], ["Al", "2c", 0, 0.5, 0]], "relaxed_in": "r²SCAN", "before_relaxation": {"source": "a calculated one, made by putting other elements into a structure from the Materials Project or the Crystallography Open Database and relaxing it with the learned potential PET-OMat", "space_group": "Pbam", "cell": {"a": 5.465, "b": 10.653, "c": 4.095}, "sites": [["Pd", "2a", 0, 0, 0], ["Pd", "4g", 0.1028, 0.2693, 0], ["Pd", "4h", 0.1837, 0.6048, 0.5], ["Ga", "4h", 0.1558, 0.8564, 0.5], ["Al", "2c", 0, 0.5, 0]]}}, "notes_on_the_results": {"notes": ["The relaxed crystal is itself among the listed phases, one from Alexandria.", "No lower state came from starting with parallel spins."]}, "run_times": {"relaxation_and_ground_state": ["The learned potential PET-MAD, first guess at the structure, which DFT may not use (16 atoms): 11 s on 4 vCPUs (AMD EPYC).", "r²SCAN single point, 2 runs (16 atoms): 19 s (140 k-points, light settings) and 23 s (48 k-points, spin-polarised) on 4 vCPUs (Intel Xeon).", "r²SCAN single point, 3 runs (16 atoms): from 11 s (140 k-points, spin-polarised, light settings) to 22 s (378 k-points) on 16 vCPUs (Intel Xeon), summing to 44 s.", "r²SCAN relaxation (16 atoms, 180 k-points, 5 steps): 15 s on 16 vCPUs (Intel Xeon).", "r²SCAN single point with band energies (16 atoms, 192 k-points, bands at 183 k-points): 23 s on 16 vCPUs (Intel Xeon).", "Together these used 25 vCPU-minutes."]}}